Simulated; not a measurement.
{"formula": "Mg2CuIn8", "space_group": "P4/mmm", "property": "orbital make-up of the electronic states", "method": {"name": "r²SCAN, with Löwdin's projections of the states", "program": "our DFT code", "known_error": "In our tests on 61 crystals, our DFT code and VASP agreed within 0.05 eV on a centre and 1 point on a share nine times in ten, but another choice of orbitals often changes a share by 10 to 60% of itself, and typically moves a centre by 0.1 eV, or by 0.3 for an early metal's d and 0.7 for a metal's p."}, "notes": ["Our DFT code projects the states on free atoms' orbitals, made orthogonal by Löwdin's method, and our own script averages over energy, so counts and shares are approximate.", "A shell's centre is the mean energy of the middle 80% of its filled states, over all its element's atoms, and its marks are the means around their 10% and 90% points. Its count includes its share of the bonds, so a formally empty shell has one too.", "Energies are from the Fermi level, and states are counted down to −12 eV, or −17 for In 5s and In 5p. A shell may have gaps between its marks, so its centre is a mean and needn't be a level. Weight in a distant band can pull a mark far out, and the centre too.", "Densities of states are of both spins, and are converged to about 5%, except beside narrow peaks and in dips. Those at the Fermi level are averaged over about 0.1 eV, so beside a steep edge they take in its tail.", "The rest of the states lies in shells that aren't named, such as most elements' outer s, or in no orbital, as between the atoms. Most metals' empty p shells aren't projected on, so their neighbours' counts and shares take in part of that weight.", "These states are calculated without spin–orbit coupling, which would split In 5p."], "structure": {"cell": {"a": 4.518, "c": 12.605}, "sites": [["Mg", "2g", 0, 0, 0.3156], ["Cu", "1a", 0, 0, 0], ["In", "2e", 0, 0.5, 0.5], ["In", "2h", 0.5, 0.5, 0.3067], ["In", "4i", 0, 0.5, 0.126]], "relaxed_in": "r²SCAN", "starting_structure": "a calculated one from the Alexandria database"}, "values": {"filled_shells": {"Cu 3d": {"electrons_per_atom": 9.7, "centre_eV": -3.52, "lower_mark_eV": -4.2, "upper_mark_eV": -2.7}, "In 5s": {"electrons_per_atom": 1.3, "centre_eV": -5.13, "lower_mark_eV": -8.7, "upper_mark_eV": -1.1}, "In 5p": {"electrons_per_atom": 2.1, "centre_eV": -3.49, "lower_mark_eV": -7.6, "upper_mark_eV": -0.6}}, "states_at_the_fermi_level_per_eV_per_atom": 0.39, "mean_states_per_eV_per_atom_in_ranges_from_the_fermi_level": {"−1.5 to 0 eV": 0.38, "−0.3 to 0 eV": 0.4, "0 to 0.3 eV": 0.39, "0 to 1.5 eV": 0.42}, "shares_at_the_fermi_level_percent": {"In 5p": 61, "In 5s": 24, "Cu 3d": 2, "the rest": 12}, "states_at_the_fermi_level_per_eV_per_atom_of_its_element": {"Cu 3d": 0.1, "In 5s": 0.13, "In 5p": 0.33}}, "ground_state": {"method": "r²SCAN", "program": "our DFT code", "energy_above_hull_meV_per_atom": 44, "magnetic_order": "none"}, "notes_on_the_results": {"notes": ["Within 1.5 eV of the Fermi level the density of states, per eV and atom and averaged over about 0.1 eV, is highest (0.50) at +1.35 eV. Within 1.5 eV of the Fermi level it is lowest (0.36) at −0.45 eV."]}, "run_times": {"this_property": ["Our DFT code, r²SCAN single point with density of states (11 atoms, 192 k-points, 1,350-point k-mesh for the density of states): 23 s on 16 vCPUs (AMD EPYC)."]}}